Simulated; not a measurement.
{"series": "exchange with a surface group, as the face changes (reaction: Si₂Cl₆(g) + H* → SiCl₃* + SiHCl₃(g); crystal: Ge; cover of the other sites: H; at a surface Ge atom)", "what_changes": "the face", "about": "These values are gathered from the members' own records, and the series may have further members that aren't given here. A pair of members is compared in the methods that have both. The methods disagree on it if two put it in opposite orders, each by more than any stated margin, and it's otherwise too close to tell if one is within that margin. Signs are counted likewise. A percentage is null where the mean size is within the margin. Agreement between methods doesn't show that they're right.", "quantities": [{"quantity": "the barrier from the lowest earlier minimum on the surface to the saddle, in eV", "methods_and_checks": [{"for": ["(001)-2×1"], "about": "Plane-wave PAW DFT on slabs in the DFT code, with no zero-point terms. A learned potential proposed the structures, r²SCAN+rVV10 converged them, and any other method is a single point on those. This sort of step hasn't been checked against measurements. Where 17 of our saddles' energies from the gas were set against experiments, mostly for small molecules on silicon and metals, r²SCAN+rVV10 was off by 0.38 eV on average (70% of their mean size), and too low in 16. On the same structures the error was 0.30 eV (55%) in rev-vdW-DF2, 0.28 eV (51%) in RPBE. RPBE has no dispersion term, so can put a state that dispersion binds, as it does a large adsorbed molecule, far too high. The methods' agreement is therefore also counted without it."}, {"for": ["(110)", "(111)"], "about": "Plane-wave PAW DFT on slabs in the DFT code, with no zero-point terms. A learned potential proposed the structures, r²SCAN+rVV10 converged them, and any other method is a single point on those. This sort of step hasn't been checked against measurements. Where 17 of our saddles' energies from the gas were set against experiments, mostly for small molecules on silicon and metals, r²SCAN+rVV10 was off by 0.38 eV on average (70% of their mean size), and too low in 16. On the same structures the error was 0.30 eV (55%) in rev-vdW-DF2, 0.28 eV (51%) in RPBE. RPBE has no dispersion term, so can put a state that dispersion binds, as it does a large adsorbed molecule, far too high. The methods' agreement is therefore also counted without it. A value “on a cluster” is a hybrid's on the slab, corrected to the named method on a cluster that is cut from it, and so isn't independent of that hybrid's."}], "members": [{"member": "(001)-2×1", "note": "No path was found."}, {"member": "(110)", "r²SCAN+rVV10": 2.42, "HSE06-D3(BJ)": 2.34, "rev-vdW-DF2": 2.13, "RPBE": 3.04, "ωB97M-V on a cluster": 2.5}, {"member": "(111)", "r²SCAN+rVV10": 2.15, "HSE06-D3(BJ)": 2.04, "rev-vdW-DF2": 1.9, "RPBE": 2.91, "ωB97M-V on a cluster": 2.15}], "agreement": {"margin": 0.03, "all methods but RPBE and ωB97M-V on a cluster": {"on_each_member's_sign": {"agree": 2, "disagree": 0}, "on_each_pair's_order": {"agree": 1, "disagree": 0}}, "all methods": {"on_each_member's_sign": {"agree": 2, "disagree": 0}, "on_each_pair's_order": {"agree": 1, "disagree": 0}}, "HSE06-D3(BJ) against r²SCAN+rVV10": {"on_each_member's_sign": {"agree": 2, "disagree": 0}, "on_each_pair's_order": {"agree": 1, "disagree": 0}, "mean_difference": -0.095, "mean_absolute_difference_as_percent_of_the_mean_size": 4.2, "mean_absolute_difference_in_changes_between_members_as_percent_of_their_mean_size": 11.1}, "rev-vdW-DF2 against r²SCAN+rVV10": {"on_each_member's_sign": {"agree": 2, "disagree": 0}, "on_each_pair's_order": {"agree": 1, "disagree": 0}, "mean_difference": -0.27, "mean_absolute_difference_as_percent_of_the_mean_size": 11.8, "mean_absolute_difference_in_changes_between_members_as_percent_of_their_mean_size": 14.8}, "RPBE against r²SCAN+rVV10": {"on_each_member's_sign": {"agree": 2, "disagree": 0}, "on_each_pair's_order": {"agree": 1, "disagree": 0}, "mean_difference": 0.69, "mean_absolute_difference_as_percent_of_the_mean_size": 30.2, "mean_absolute_difference_in_changes_between_members_as_percent_of_their_mean_size": 51.9}, "ωB97M-V on a cluster against r²SCAN+rVV10": {"on_each_member's_sign": {"agree": 2, "disagree": 0}, "on_each_pair's_order": {"agree": 1, "disagree": 0}, "mean_difference": 0.04, "mean_absolute_difference_as_percent_of_the_mean_size": 1.8, "mean_absolute_difference_in_changes_between_members_as_percent_of_their_mean_size": 29.6}}}, {"quantity": "the largest rise on the whole way from the reactants to the products, any desorption included, in eV", "methods_and_checks": [{"for": ["(001)-2×1"], "about": "Plane-wave PAW DFT on slabs in the DFT code, with no zero-point terms. A learned potential proposed the structures, r²SCAN+rVV10 converged them, and any other method is a single point on those. This sort of step hasn't been checked against measurements. Where 17 of our saddles' energies from the gas were set against experiments, mostly for small molecules on silicon and metals, r²SCAN+rVV10 was off by 0.38 eV on average (70% of their mean size), and too low in 16. On the same structures the error was 0.30 eV (55%) in rev-vdW-DF2, 0.28 eV (51%) in RPBE. RPBE has no dispersion term, so can put a state that dispersion binds, as it does a large adsorbed molecule, far too high. The methods' agreement is therefore also counted without it."}, {"for": ["(110)", "(111)"], "about": "Plane-wave PAW DFT on slabs in the DFT code, with no zero-point terms. A learned potential proposed the structures, r²SCAN+rVV10 converged them, and any other method is a single point on those. This sort of step hasn't been checked against measurements. Where 17 of our saddles' energies from the gas were set against experiments, mostly for small molecules on silicon and metals, r²SCAN+rVV10 was off by 0.38 eV on average (70% of their mean size), and too low in 16. On the same structures the error was 0.30 eV (55%) in rev-vdW-DF2, 0.28 eV (51%) in RPBE. RPBE has no dispersion term, so can put a state that dispersion binds, as it does a large adsorbed molecule, far too high. The methods' agreement is therefore also counted without it. A value “on a cluster” is a hybrid's on the slab, corrected to the named method on a cluster that is cut from it, and so isn't independent of that hybrid's."}], "members": [{"member": "(001)-2×1", "note": "No path was found."}, {"member": "(110)", "r²SCAN+rVV10": 2.42, "HSE06-D3(BJ)": 2.34, "rev-vdW-DF2": 2.13, "RPBE": 3.25, "ωB97M-V on a cluster": 2.5}, {"member": "(111)", "r²SCAN+rVV10": 2.15, "HSE06-D3(BJ)": 2.04, "rev-vdW-DF2": 1.9, "RPBE": 3.12, "ωB97M-V on a cluster": 2.15}], "agreement": {"margin": 0.03, "all methods but RPBE and ωB97M-V on a cluster": {"on_each_member's_sign": {"agree": 2, "disagree": 0}, "on_each_pair's_order": {"agree": 1, "disagree": 0}}, "all methods": {"on_each_member's_sign": {"agree": 2, "disagree": 0}, "on_each_pair's_order": {"agree": 1, "disagree": 0}}, "HSE06-D3(BJ) against r²SCAN+rVV10": {"on_each_member's_sign": {"agree": 2, "disagree": 0}, "on_each_pair's_order": {"agree": 1, "disagree": 0}, "mean_difference": -0.095, "mean_absolute_difference_as_percent_of_the_mean_size": 4.2, "mean_absolute_difference_in_changes_between_members_as_percent_of_their_mean_size": 11.1}, "rev-vdW-DF2 against r²SCAN+rVV10": {"on_each_member's_sign": {"agree": 2, "disagree": 0}, "on_each_pair's_order": {"agree": 1, "disagree": 0}, "mean_difference": -0.27, "mean_absolute_difference_as_percent_of_the_mean_size": 11.8, "mean_absolute_difference_in_changes_between_members_as_percent_of_their_mean_size": 14.8}, "RPBE against r²SCAN+rVV10": {"on_each_member's_sign": {"agree": 2, "disagree": 0}, "on_each_pair's_order": {"agree": 1, "disagree": 0}, "mean_difference": 0.9, "mean_absolute_difference_as_percent_of_the_mean_size": 39.4, "mean_absolute_difference_in_changes_between_members_as_percent_of_their_mean_size": 51.9}, "ωB97M-V on a cluster against r²SCAN+rVV10": {"on_each_member's_sign": {"agree": 2, "disagree": 0}, "on_each_pair's_order": {"agree": 1, "disagree": 0}, "mean_difference": 0.04, "mean_absolute_difference_as_percent_of_the_mean_size": 1.8, "mean_absolute_difference_in_changes_between_members_as_percent_of_their_mean_size": 29.6}}}, {"quantity": "the saddle's energy from the gas, in eV", "methods_and_checks": [{"for": ["(001)-2×1"], "about": "Plane-wave PAW DFT on slabs in the DFT code, with no zero-point terms. A learned potential proposed the structures, r²SCAN+rVV10 converged them, and any other method is a single point on those. This sort of step hasn't been checked against measurements. Where 17 of our saddles' energies from the gas were set against experiments, mostly for small molecules on silicon and metals, r²SCAN+rVV10 was off by 0.38 eV on average (70% of their mean size), and too low in 16. On the same structures the error was 0.30 eV (55%) in rev-vdW-DF2, 0.28 eV (51%) in RPBE. RPBE has no dispersion term, so can put a state that dispersion binds, as it does a large adsorbed molecule, far too high. The methods' agreement is therefore also counted without it."}, {"for": ["(110)", "(111)"], "about": "Plane-wave PAW DFT on slabs in the DFT code, with no zero-point terms. A learned potential proposed the structures, r²SCAN+rVV10 converged them, and any other method is a single point on those. This sort of step hasn't been checked against measurements. Where 17 of our saddles' energies from the gas were set against experiments, mostly for small molecules on silicon and metals, r²SCAN+rVV10 was off by 0.38 eV on average (70% of their mean size), and too low in 16. On the same structures the error was 0.30 eV (55%) in rev-vdW-DF2, 0.28 eV (51%) in RPBE. RPBE has no dispersion term, so can put a state that dispersion binds, as it does a large adsorbed molecule, far too high. The methods' agreement is therefore also counted without it. A value “on a cluster” is a hybrid's on the slab, corrected to the named method on a cluster that is cut from it, and so isn't independent of that hybrid's."}], "members": [{"member": "(001)-2×1", "note": "No path was found."}, {"member": "(110)", "r²SCAN+rVV10": 2.06, "HSE06-D3(BJ)": 1.81, "rev-vdW-DF2": 1.78, "RPBE": 3.25, "ωB97M-V on a cluster": 2.02}, {"member": "(111)", "r²SCAN+rVV10": 1.83, "HSE06-D3(BJ)": 1.52, "rev-vdW-DF2": 1.58, "RPBE": 3.12, "ωB97M-V on a cluster": 1.68}], "agreement": {"margin": 0.03, "all methods but RPBE and ωB97M-V on a cluster": {"on_each_member's_sign": {"agree": 2, "disagree": 0}, "on_each_pair's_order": {"agree": 1, "disagree": 0}}, "all methods": {"on_each_member's_sign": {"agree": 2, "disagree": 0}, "on_each_pair's_order": {"agree": 1, "disagree": 0}}, "HSE06-D3(BJ) against r²SCAN+rVV10": {"on_each_member's_sign": {"agree": 2, "disagree": 0}, "on_each_pair's_order": {"agree": 1, "disagree": 0}, "mean_difference": -0.28, "mean_absolute_difference_as_percent_of_the_mean_size": 14.4, "mean_absolute_difference_in_changes_between_members_as_percent_of_their_mean_size": 26.1}, "rev-vdW-DF2 against r²SCAN+rVV10": {"on_each_member's_sign": {"agree": 2, "disagree": 0}, "on_each_pair's_order": {"agree": 1, "disagree": 0}, "mean_difference": -0.265, "mean_absolute_difference_as_percent_of_the_mean_size": 13.6, "mean_absolute_difference_in_changes_between_members_as_percent_of_their_mean_size": 13.0}, "RPBE against r²SCAN+rVV10": {"on_each_member's_sign": {"agree": 2, "disagree": 0}, "on_each_pair's_order": {"agree": 1, "disagree": 0}, "mean_difference": 1.24, "mean_absolute_difference_as_percent_of_the_mean_size": 63.8, "mean_absolute_difference_in_changes_between_members_as_percent_of_their_mean_size": 43.5}, "ωB97M-V on a cluster against r²SCAN+rVV10": {"on_each_member's_sign": {"agree": 2, "disagree": 0}, "on_each_pair's_order": {"agree": 1, "disagree": 0}, "mean_difference": -0.095, "mean_absolute_difference_as_percent_of_the_mean_size": 4.9, "mean_absolute_difference_in_changes_between_members_as_percent_of_their_mean_size": 47.8}}}, {"quantity": "the adsorption energy, in eV", "methods_and_checks": [{"for": ["(001)-2×1"], "about": "Plane-wave PAW DFT on slabs in the DFT code, with no zero-point terms. A learned potential proposed the structures, r²SCAN+rVV10 converged them, and any other method is a single point on those. This sort of step hasn't been checked against measurements. Where 17 of our saddles' energies from the gas were set against experiments, mostly for small molecules on silicon and metals, r²SCAN+rVV10 was off by 0.38 eV on average (70% of their mean size), and too low in 16. On the same structures the error was 0.30 eV (55%) in rev-vdW-DF2, 0.28 eV (51%) in RPBE. RPBE has no dispersion term, so can put a state that dispersion binds, as it does a large adsorbed molecule, far too high. The methods' agreement is therefore also counted without it."}, {"for": ["(110)", "(111)"], "about": "Plane-wave PAW DFT on slabs in the DFT code, with no zero-point terms. A learned potential proposed the structures, r²SCAN+rVV10 converged them, and any other method is a single point on those. This sort of step hasn't been checked against measurements. Where 17 of our saddles' energies from the gas were set against experiments, mostly for small molecules on silicon and metals, r²SCAN+rVV10 was off by 0.38 eV on average (70% of their mean size), and too low in 16. On the same structures the error was 0.30 eV (55%) in rev-vdW-DF2, 0.28 eV (51%) in RPBE. RPBE has no dispersion term, so can put a state that dispersion binds, as it does a large adsorbed molecule, far too high. The methods' agreement is therefore also counted without it. A value “on a cluster” is a hybrid's on the slab, corrected to the named method on a cluster that is cut from it, and so isn't independent of that hybrid's."}], "members": [{"member": "(001)-2×1", "r²SCAN+rVV10": -0.49, "HSE06-D3(BJ)": -0.73, "rev-vdW-DF2": -0.43, "RPBE": 0.63, "ωB97M-V": -0.65}, {"member": "(110)", "r²SCAN+rVV10": -0.36, "HSE06-D3(BJ)": -0.52, "rev-vdW-DF2": -0.35, "RPBE": 0.21, "ωB97M-V on a cluster": -0.48}, {"member": "(111)", "r²SCAN+rVV10": -0.32, "HSE06-D3(BJ)": -0.51, "rev-vdW-DF2": -0.32, "RPBE": 0.21, "ωB97M-V on a cluster": -0.47}], "agreement": {"margin": 0.03, "all methods but RPBE and ωB97M-V on a cluster": {"on_each_member's_sign": {"agree": 3, "disagree": 0}, "on_each_pair's_order": {"agree": 2, "disagree": 0, "too_close_to_tell": 1}}, "all methods": {"on_each_member's_sign": {"agree": 0, "disagree": 3}, "on_each_pair's_order": {"agree": 0, "disagree": 2, "too_close_to_tell": 1}}, "HSE06-D3(BJ) against r²SCAN+rVV10": {"on_each_member's_sign": {"agree": 3, "disagree": 0}, "on_each_pair's_order": {"agree": 2, "disagree": 0, "too_close_to_tell": 1}, "mean_difference": -0.197, "mean_absolute_difference_as_percent_of_the_mean_size": 50.4, "mean_absolute_difference_in_changes_between_members_as_percent_of_their_mean_size": 47.1}, "rev-vdW-DF2 against r²SCAN+rVV10": {"on_each_member's_sign": {"agree": 3, "disagree": 0}, "on_each_pair's_order": {"agree": 2, "disagree": 0, "too_close_to_tell": 1}, "mean_difference": 0.0233, "mean_absolute_difference_as_percent_of_the_mean_size": 6.0, "mean_absolute_difference_in_changes_between_members_as_percent_of_their_mean_size": 35.3}, "RPBE against r²SCAN+rVV10": {"on_each_member's_sign": {"agree": 0, "disagree": 3}, "on_each_pair's_order": {"agree": 0, "disagree": 2, "too_close_to_tell": 1}, "mean_difference": 0.74, "mean_absolute_difference_as_percent_of_the_mean_size": 189.7, "mean_absolute_difference_in_changes_between_members_as_percent_of_their_mean_size": 347.1}, "ωB97M-V on a cluster against r²SCAN+rVV10": {"on_each_member's_sign": {"agree": 2, "disagree": 0}, "on_each_pair's_order": {"agree": 0, "disagree": 0, "too_close_to_tell": 1}, "mean_difference": -0.135, "mean_absolute_difference_as_percent_of_the_mean_size": 39.7, "mean_absolute_difference_in_changes_between_members_as_percent_of_their_mean_size": 75.0}}}, {"quantity": "the reaction energy, in eV", "methods_and_checks": [{"for": ["(001)-2×1"], "about": "Plane-wave PAW DFT on slabs in the DFT code, with no zero-point terms. A learned potential proposed the structures, r²SCAN+rVV10 converged them, and any other method is a single point on those. This sort of step hasn't been checked against measurements. Where 17 of our saddles' energies from the gas were set against experiments, mostly for small molecules on silicon and metals, r²SCAN+rVV10 was off by 0.38 eV on average (70% of their mean size), and too low in 16. On the same structures the error was 0.30 eV (55%) in rev-vdW-DF2, 0.28 eV (51%) in RPBE. RPBE has no dispersion term, so can put a state that dispersion binds, as it does a large adsorbed molecule, far too high. The methods' agreement is therefore also counted without it."}, {"for": ["(110)", "(111)"], "about": "Plane-wave PAW DFT on slabs in the DFT code, with no zero-point terms. A learned potential proposed the structures, r²SCAN+rVV10 converged them, and any other method is a single point on those. This sort of step hasn't been checked against measurements. Where 17 of our saddles' energies from the gas were set against experiments, mostly for small molecules on silicon and metals, r²SCAN+rVV10 was off by 0.38 eV on average (70% of their mean size), and too low in 16. On the same structures the error was 0.30 eV (55%) in rev-vdW-DF2, 0.28 eV (51%) in RPBE. RPBE has no dispersion term, so can put a state that dispersion binds, as it does a large adsorbed molecule, far too high. The methods' agreement is therefore also counted without it. A value “on a cluster” is a hybrid's on the slab, corrected to the named method on a cluster that is cut from it, and so isn't independent of that hybrid's."}], "members": [{"member": "(001)-2×1", "r²SCAN+rVV10": -0.65, "HSE06-D3(BJ)": -0.82, "rev-vdW-DF2": -0.64, "RPBE": -0.19, "ωB97M-V": -0.77}, {"member": "(110)", "r²SCAN+rVV10": -0.37, "HSE06-D3(BJ)": -0.53, "rev-vdW-DF2": -0.36, "RPBE": 0.06, "ωB97M-V on a cluster": -0.55}, {"member": "(111)", "r²SCAN+rVV10": -0.6, "HSE06-D3(BJ)": -0.8, "rev-vdW-DF2": -0.59, "RPBE": -0.11, "ωB97M-V on a cluster": -0.82}], "agreement": {"margin": 0.03, "all methods but RPBE and ωB97M-V on a cluster": {"on_each_member's_sign": {"agree": 3, "disagree": 0}, "on_each_pair's_order": {"agree": 2, "disagree": 0, "too_close_to_tell": 1}}, "all methods": {"on_each_member's_sign": {"agree": 2, "disagree": 1}, "on_each_pair's_order": {"agree": 2, "disagree": 0, "too_close_to_tell": 1}}, "HSE06-D3(BJ) against r²SCAN+rVV10": {"on_each_member's_sign": {"agree": 3, "disagree": 0}, "on_each_pair's_order": {"agree": 2, "disagree": 0, "too_close_to_tell": 1}, "mean_difference": -0.177, "mean_absolute_difference_as_percent_of_the_mean_size": 32.7, "mean_absolute_difference_in_changes_between_members_as_percent_of_their_mean_size": 14.3}, "rev-vdW-DF2 against r²SCAN+rVV10": {"on_each_member's_sign": {"agree": 3, "disagree": 0}, "on_each_pair's_order": {"agree": 3, "disagree": 0}, "mean_difference": 0.01, "mean_absolute_difference_as_percent_of_the_mean_size": 1.9, "mean_absolute_difference_in_changes_between_members_as_percent_of_their_mean_size": 0.0}, "RPBE against r²SCAN+rVV10": {"on_each_member's_sign": {"agree": 2, "disagree": 1}, "on_each_pair's_order": {"agree": 3, "disagree": 0}, "mean_difference": 0.46, "mean_absolute_difference_as_percent_of_the_mean_size": 85.2, "mean_absolute_difference_in_changes_between_members_as_percent_of_their_mean_size": 21.4}, "ωB97M-V on a cluster against r²SCAN+rVV10": {"on_each_member's_sign": {"agree": 2, "disagree": 0}, "on_each_pair's_order": {"agree": 1, "disagree": 0}, "mean_difference": -0.2, "mean_absolute_difference_as_percent_of_the_mean_size": 41.2, "mean_absolute_difference_in_changes_between_members_as_percent_of_their_mean_size": 17.4}}}]}